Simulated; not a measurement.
{"formula": "FeNi3", "space_group": "Pmmn", "property": "pair of antisites", "of": {"defect": "Fe and Ni on each other's sites", "charge": 0}, "method": {"name": "r²SCAN supercell, relaxed in a fixed cell", "program": "dft", "known_error": "It wasn't checked against measurement; in our tests larger cells changed it by up to 0.52 eV, and may change it by more where the two atoms aren't neighbours or leave their sites."}, "notes": ["Two nearby atoms of unlike elements, from among Fe and Ni, were exchanged in a ferromagnetic supercell of 64 atoms that repeats every 9.5 Å, and all atoms were relaxed in the fixed cell.", "An element's sites are numbered in the order in which the structure lists them.", "The remaining notes are on the crystal's structure and ground state.", "r²SCAN puts the magnetic metals Cr, Fe and Co too low in energy beside many of their compounds, so one that has been made can seem unstable, most of all where that element is among its competing phases.", "r²SCAN can give a metal moments that are too large, or that the real one lacks, and can choose the wrong order."], "structure": {"origin_choice": 2, "cell": {"a": 4.033, "b": 4.986, "c": 4.31}, "sites": [["Fe", "2a", 0.25, 0.25, 0.1676], ["Ni", "2b", 0.25, 0.75, 0.1732], ["Ni", "4e", 0.25, 0.0033, 0.668]], "relaxed_in": "r²SCAN", "starting_structure": "a calculated one from the Alexandria database"}, "values": {"energy_to_exchange_two_nearby_atoms_eV": 0.59}, "ground_state": {"method": "r²SCAN", "program": "dft", "energy_above_hull_meV_per_atom": 37, "magnetic_order": "ferromagnetic"}, "notes_on_the_results": {"notes": ["The cheapest pair is Fe–Ni1 (2.49 Å), whose exchange takes 0.59 eV.", "The mean distance to the atoms that were nearest to each site goes from 2.49 to 2.47 Å with Ni on Fe's site (1 Fe and 11 Ni) and from 2.48 to 2.50 Å with Fe on Ni1's site (9 Ni and 3 Fe, which end at 2.43 to 2.60 Å).", "The exchanged atoms' moments: Ni +0.9 μB, against +0.8 on its own site; Fe +3.1 μB, against +3.1 on its own site. Each is counted in a sphere whose size follows the atom's shortest bond, so part of a change can come from that. It changes the crystal's net moment by +0.48 μB.", "A learned potential (PET-OMat) gave DFT its first guesses, and found no other low minimum by pushing the atoms around this pair, leaving aside any in which it goes back. Also relaxed: Fe–Ni2 (2.48 Å), 0.16 eV higher. That comparison is only on the relaxation's coarser k-points.", "The remaining notes are on the crystal's structure and ground state.", "The crystal lies 37 meV per atom above another structure of this formula, a measured one (COD 9013941) in space group Pm-3m."]}, "run_times": {"this_property": ["The learned potential PET-OMat, relaxations of a supercell with an antisite pair (64 atoms, 2 defect positions): 26 s on 16 vCPUs (AMD EPYC).", "r²SCAN relaxation in a fixed cell, 3 runs (64 atoms, 3×3×3 k-mesh, spin-polarised): from 3.5 min (5 steps) to 4.9 min (4 steps) on 16 vCPUs (Intel Xeon), summing to 12 min.", "r²SCAN single point, 6 runs (spin-polarised): from 32 s (8 atoms, 1,728 k-points) to 19 min (64 atoms, 6×6×6 k-mesh) on 16 vCPUs (Intel Xeon), summing to 32 min.", "r²SCAN single point (8 atoms, 216 k-points, spin-polarised): 30 s on 4 vCPUs (Intel Xeon).", "Together these used 12 vCPU-hours.", "Its runs, timed or not, include those on the perfect crystal."]}}